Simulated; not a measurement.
{"formula": "Si", "space_group": "Cmcm", "property": "dielectric response", "method": {"name": "r²SCAN perturbation theory, at 0 K", "program": "dft", "known_error": "In our tests against measurements, in r²SCAN, electronic permittivities of main-group and closed-shell compounds were typically 4% too high (65 crystals), and static ones under 20 were 4% off (85, mostly measured at room temperature)."}, "notes": ["In our tests on crystals that have gaps under 1.5 eV and no Pb or Bi, the electronic permittivity was up to 40% off.", "The indices and the reflectance, at normal incidence, hold well below the gap and above the vibrations, and the polarisability is by Clausius and Mossotti's relation. A single permittivity is a mean over directions, and the single index and the reflectance follow from the mean electronic permittivity. The principal indices are listed lowest first, and the birefringence is their spread.", "Tensors have x along a and y in the plane of a and b, and a Born tensor is that of the atom at its site's listed position, with a row for each direction of the field. An element's sites are numbered in the structure's order.", "The listed frequencies are harmonic, at Γ and transverse, with each degenerate set given once. Stability away from Γ wasn't calculated."], "caution": "The crystal's structure or ground state is in some doubt; see the notes after the results.", "values": {"static_permittivity": 11.5, "electronic_permittivity": 11.4, "ionic_permittivity": 0.14, "refractive_index": 3.38, "principal_refractive_indices": [3.173, 3.359, 3.584], "birefringence": 0.412, "reflectance_below_the_gap": 0.295, "electronic_polarisability_Å3_per_formula_unit": 4.02, "static_permittivity_tensor": [[11.3, 0, 0], [0, 12.9, 0], [0, 0, 10.4]], "electronic_permittivity_tensor": [[11.3, 0, 0], [0, 12.8, 0], [0, 0, 10.1]], "born_charges_e": [{"site": "Si1", "mean": -0.06, "tensor": [[0.13, 0, 0], [0, 0.16, -0.24], [0, -0.2, -0.47]]}, {"site": "Si2", "mean": -0.09, "tensor": [[-0.07, 0, 0], [0, 0.17, 0.14], [0, 0.16, -0.37]]}, {"site": "Si3", "mean": 0.15, "tensor": [[-0.06, 0, 0], [0, -0.33, 0.13], [0, 0.03, 0.84]]}], "infrared_active_frequencies_cm-1": [59, 113, 168, 178, 202, 304, 414, 423, 435, 475, 504, 536], "permittivity_that_each_adds": [0.0, 0.01, 0.0, 0.0, 0.01, 0.1, 0.01, 0.0, 0.0, 0.0, 0.0, 0.0], "other_optical_frequencies_cm-1": [71, 115, 131, 131, 166, 176, 255, 376, 399, 404, 431, 448, 449, 449, 461, 480, 482, 486, 500, 514, 531], "highest_polar_longitudinal_frequency_cm-1": 536}, "measured": ["Measured on Si (cubic, Fd-3m): electronic permittivity 11.7.", "Measured on Si (phase not stated): electronic permittivity 12 (optical dielectric constant).", "Measured on Si (Fd-3m): electronic permittivity 11.94 (300 K).", "Measured on Si (Fd-3m): highest zone-centre phonon 520 cm⁻¹ (Raman scattering).", "Measured on Si (diamond cubic, Fd-3m): highest zone-centre phonon 520 cm⁻¹ (single crystal, micro-Raman).", "Measured on Si (diamond cubic, Fd-3m): highest zone-centre phonon 520.4 cm⁻¹ (Raman spectroscopy).", "Measured on Si (Fd-3m): refractive index 3.42 (infrared).", "Measured on Si (Fd-3m): refractive index 3.4 (infrared).", "Measured on Si (Fd-3m): refractive index 3.45 (infrared).", "Measured on Si (Fd-3m): static permittivity 11.8 (pure).", "Measured on Si (diamond structure, Fd-3m): static permittivity 11.9 (298 K).", "Measured on Si (Fd-3m): zone-centre LO phonon 520 cm⁻¹ (Raman scattering).", "Measured on Si (diamond, Fd-3m): zone-centre LO phonon 15.53 THz.", "Measured on Si (diamond, Fd-3m): zone-centre LO phonon 520 cm⁻¹ (degenerate with TO, Raman)."], "structure": {"cell": {"a": 3.83, "b": 10.719, "c": 12.685}, "sites": [["Si", "8f", 0, 0.0287, 0.0906], ["Si", "8f", 0, 0.2427, 0.0549], ["Si", "8f", 0, 0.4287, 0.1573]], "relaxed_in": "r²SCAN", "starting_structure": "a calculated one from the Materials Project"}, "ground_state": {"method": "r²SCAN", "program": "dft", "energy_above_hull_meV_per_atom": 110, "magnetic_order": "none"}, "notes_on_the_results": {"notes": ["Of the 0.14 that the ions add to the mean permittivity, 0.10 comes from the vibration at 304 cm⁻¹ (kinetic energy 100% Si). The polar vibrations' mean frequency, weighted by what each adds and taken over inverse squares, is 266 cm⁻¹. That leaves out those under 113 cm⁻¹, which together add under 0.01.", "The structure's symmetry forbids piezoelectricity.", "The remaining notes are on the crystal's structure and ground state.", "Another structure of this formula, a measured one (COD 4104917) in space group Fd-3m, lies 110 meV per atom below the crystal.", "At its size, the gap in r²SCAN is typically 20 to 40% too narrow, by our tests, and can be under half the real one."]}, "run_times": {"this_property": ["r²SCAN DFPT Γ-point phonons, permittivity and Born charges with their ground state (12 atoms, 180 k-points, 704-point k-mesh for the field's response in a reduced basis): 2.9 min on 16 vCPUs (AMD EPYC)."]}}